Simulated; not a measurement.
{"material": "amorphous Ge₃₃As₁₇Te₅₀", "nominal_atomic_percent": {"As": 17.0, "Ge": 33.0, "Te": 50.0}, "how_its_cells_were_made": "A learned potential (a NEP) cooled 6 melts of about 100 atoms (starting temperature 1200 K) at 0.7 K/ps, under 0.3 GPa, and another, PET-MAD, annealed them. VASP, in r²SCAN+rVV10 without spin, then relaxed each glass's atoms and volume at 0 K. The melts were cooled under a load, which was chosen to bring six trial glasses near their measured densities. So fast a quench leaves more disorder than a real glass has, and the composition may really crystallise or unmix.", "cell": "Number 1 of 6. One cell's values scatter about the glass's.", "atoms_in_the_cell": {"As": 16, "Ge": 32, "Te": 48}, "structure": {"method": "A learned potential's quench, last relaxed in r²SCAN+rVV10 by our DFT code.", "cubic_cell_side_angstrom": 14.359, "positions_angstrom": {"As": [[5.41, 13.03, 3.6], [12.11, 1.42, 9.66], [9.48, 8.48, 14.14], [13.42, 0.85, 0.11], [8.83, 2.3, 11.57], [7.62, 5.7, 13.06], [12.53, 3.98, 6.15], [0.92, 7.55, 13.47], [0.48, 10.03, 13.72], [10.01, 2.67, 9.43], [3.69, 13.01, 9.6], [10.32, 7.94, 4.82], [13.44, 4.76, 10.14], [13.2, 2.74, 11.53], [7.61, 9.79, 13.21], [13.51, 9.63, 5.96]], "Ge": [[0.27, 4.26, 2.37], [9.09, 10.65, 11.31], [7.69, 2.67, 0.95], [1.65, 13.32, 2.99], [13.35, 1.21, 4.35], [1.19, 2.16, 10.92], [5.56, 0.66, 7.34], [6.04, 11.57, 1.59], [5.42, 9.26, 2.62], [4.01, 0.61, 14.02], [8.43, 6.63, 3.9], [6.91, 3.92, 11.38], [2.57, 10.36, 0.69], [4.87, 2.89, 12.55], [7.62, 14.25, 10.28], [6.67, 11.53, 7.72], [13.38, 3.11, 8.32], [3.94, 3.74, 8.5], [11.05, 4.83, 9.6], [7.78, 13.28, 1.12], [1.61, 7.9, 11.06], [9.56, 10.11, 3.93], [4.61, 7.51, 4.56], [12.02, 7.64, 11.41], [10.95, 12.46, 7.81], [12.2, 7.26, 3.35], [3.22, 8.07, 6.65], [10.08, 10.14, 1.5], [3.83, 6.9, 10.04], [13.44, 11.24, 3.93], [13.47, 10.81, 10.37], [7.49, 3.95, 6.28]], "Te": [[4.97, 2.76, 5.9], [13.79, 8.22, 9.46], [11.29, 1.64, 5.93], [0.96, 2.92, 4.54], [4.04, 12.93, 6.91], [6.49, 5.02, 9.07], [10.84, 5.69, 7.16], [2.75, 4.27, 11.47], [10.2, 12.54, 0.46], [12.62, 9.37, 1.81], [6.4, 7.83, 11.9], [2.08, 6.14, 1.72], [11.89, 1.32, 2.2], [10.96, 9.75, 7.94], [0.95, 2.65, 0.41], [9.69, 6.65, 10.81], [2.41, 10.8, 3.31], [12.97, 6.33, 13.41], [10.98, 12.18, 4.69], [8.39, 9.56, 8.99], [4.28, 12.12, 14.0], [1.49, 10.04, 7.1], [7.6, 0.15, 3.44], [10.04, 13.01, 10.73], [4.64, 1.1, 9.82], [3.82, 5.16, 3.68], [4.03, 8.28, 0.32], [7.16, 10.48, 4.79], [0.02, 12.92, 0.97], [13.63, 12.59, 8.38], [6.79, 6.68, 6.0], [8.58, 4.07, 3.59], [8.02, 14.08, 7.41], [4.62, 9.14, 8.6], [9.84, 3.49, 13.74], [2.26, 5.93, 7.96], [11.39, 9.92, 12.52], [5.68, 4.54, 0.21], [7.3, 7.57, 1.75], [12.02, 4.78, 2.49], [1.75, 10.59, 11.41], [1.82, 14.33, 12.11], [1.36, 1.94, 8.27], [6.94, 0.46, 13.51], [14.28, 7.36, 4.91], [0.32, 13.5, 5.34], [3.72, 0.54, 2.62], [6.03, 11.93, 10.44]]}}, "density": {"method": "The volume that VASP's r²SCAN+rVV10 gave after the learned potential's quench.", "known_error": "It was about 4% under the measured density in 32 chalcogenide glasses and films.", "g_per_cm3": 5.41}, "thermal_conductivity": {"method": "Calculated by the harmonic theory of Allen and Feldman, in r²SCAN+rVV10 without spin, by our plane-wave PAW DFT code. That relaxed the cell's atoms again at its volume, to 0.003 eV/Å, and found its force constants by perturbation theory, at 300 eV and Γ. They were interpolated to 4×4×4 wavevectors. The long-ranged forces of the Born charges are left out in this cell, where the filled and empty levels at that k-point, which may be a defect's, lie within 0.5 eV, and the levels there are smeared by 0.05 eV. A mode's diffusivity sums its couplings to the others by the heat flux, and we gave that sum's delta function a Gaussian's standard deviation of 0.34 meV, which is four spacings of the lower half of the modes. The modes have Bose–Einstein statistics, and the structure is frozen at every temperature. Anharmonicity, the long free paths of sound waves, any electrons' heat and a film's interfaces are left out.", "known_error": "It usually reads low, and it failed its check on changes. For about 35 chalcogenide glasses and films at room temperature, it gave a median of about 0.75 of the measured value, and 0.6 to 1.15 for eight in ten. Most bulk selenides read about 0.7, as did Ge₂Sb₂Te₅, the best-measured film, while one laboratory's films and two Te-rich glasses mostly read high. It followed the changes among bulk Ge–Ga–Se glasses, but among like tellurides it did worse than assuming none. Other temperatures are unchecked, and many such glasses soften or crystallise below 600 K.", "at_300_k_w_per_m_k": 0.149, "along_x_y_and_z_at_300_k_w_per_m_k": [0.141, 0.151, 0.154], "by_temperature_w_per_m_k": {"100 K": 0.138, "150 K": 0.144, "200 K": 0.147, "250 K": 0.148, "300 K": 0.149, "400 K": 0.149, "500 K": 0.15, "600 K": 0.15}}, "run_times": ["r²SCAN+rVV10 relaxation, perturbation theory and Allen–Feldman sums in our DFT code (96 atoms): 997 s on 16 vCPUs (AMD EPYC)."]}